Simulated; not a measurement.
{"formula": "Y2Au2Zn3", "space_group": "C2/m", "property": "orbital make-up of the electronic states", "method": {"name": "r²SCAN, with Löwdin's projections of the states", "program": "our DFT code", "known_error": "In our tests on 61 crystals, our DFT code and VASP agreed within 0.05 eV on a centre and 1 point on a share nine times in ten, but another choice of orbitals often changes a share by 10 to 60% of itself, and typically moves a centre by 0.1 eV, or by 0.3 for an early metal's d and 0.7 for a metal's p."}, "notes": ["Our DFT code projects the states on free atoms' orbitals, made orthogonal by Löwdin's method, and our own script averages over energy, so counts and shares are approximate.", "A shell's centre is the mean energy of the middle 80% of its filled states, over all its element's atoms, and its marks are the means around their 10% and 90% points. Its count includes its share of the bonds, so a formally empty shell has one too.", "In our tests against measurement (in arXiv:1505.05245 and arXiv:2007.11150), r²SCAN put the d states of Zn and Cd 1.6 to 3.2 eV too high.", "Energies are from the Fermi level, and states are counted down to −12 eV, or −17 for Y 4d and Zn 3d. A shell may have gaps between its marks, so its centre is a mean and needn't be a level. Weight in a distant band can pull a mark far out, and the centre too.", "Densities of states are of both spins, and are converged to about 5%, except beside narrow peaks and in dips. Those at the Fermi level are averaged over about 0.1 eV, so beside a steep edge they take in its tail.", "The rest of the states lies in shells that aren't named, such as most elements' outer s, or in no orbital, as between the atoms. Most metals' empty p shells aren't projected on, so their neighbours' counts and shares take in part of that weight.", "The d shell of Y is wide enough to take in part of the neighbours' states, so its weight in the filled states and at the Fermi level can be too high.", "These states are calculated without spin–orbit coupling, which would split Au 5d."], "structure": {"cell": {"a": 9.913, "b": 4.485, "c": 6.551, "beta": 110.11}, "sites": [["Y", "4i", 0.3528, 0, 0.232], ["Au", "4i", 0.3458, 0, 0.7677], ["Zn", "2a", 0, 0, 0], ["Zn", "4i", 0.0988, 0, 0.4206]], "relaxed_in": "r²SCAN", "starting_structure": "a calculated one from the Alexandria database"}, "values": {"filled_shells": {"Y 4d": {"electrons_per_atom": 2.4, "centre_eV": -2.33, "lower_mark_eV": -6.2, "upper_mark_eV": -0.2}, "Au 5d": {"electrons_per_atom": 9.6, "centre_eV": -5.12, "lower_mark_eV": -6.2, "upper_mark_eV": -4.3}, "Zn 3d": {"electrons_per_atom": 10.0, "centre_eV": -7.51, "lower_mark_eV": -7.9, "upper_mark_eV": -6.9}}, "states_at_the_fermi_level_per_eV_per_atom": 0.45, "mean_states_per_eV_per_atom_in_ranges_from_the_fermi_level": {"−1.5 to 0 eV": 0.47, "−0.3 to 0 eV": 0.56, "0 to 0.3 eV": 0.48, "0 to 1.5 eV": 0.47}, "shares_at_the_fermi_level_percent": {"Y 4d": 58, "Au 5d": 4, "Zn 3d": 1, "the rest": 38}, "states_at_the_fermi_level_per_eV_per_atom_of_its_element": {"Y 4d": 0.9, "Au 5d": 0.058, "Zn 3d": 0.007}}, "ground_state": {"method": "r²SCAN", "program": "our DFT code", "energy_above_hull_meV_per_atom": 30, "magnetic_order": "none"}, "notes_on_the_results": {"notes": ["Within 1.5 eV of the Fermi level the density of states, per eV and atom and averaged over about 0.1 eV, is highest (0.66) at −0.25 eV. Within 1.5 eV of the Fermi level it is lowest (0.29) at −1.35 eV."]}, "run_times": {"this_property": ["Our DFT code, r²SCAN single point with density of states (7 atoms, 486 k-points, 2,816-point k-mesh for the density of states): 37 s on 16 vCPUs (AMD EPYC)."]}}